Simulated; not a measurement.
{"title": "On β-PbF₂(111), one Pb atom takes 1 NMe₂ in exchange for the surface's halide", "sort": "ligand exchange", "process": "A model of a step in thermal atomic layer etching. Materials and reagents are varied systematically, so this pair needn't be a known or workable etch.", "surface": "β-PbF₂(111). The reacting atom is one of the top Pb atoms, chosen for its low coordination. It starts with 7 F as neighbours, of which no F is terminal.", "notation": "Each energy is that of its equation's right side less the left, so it's negative where energy is released. What isn't in square brackets is a gas. NMe₂ is dimethylamide.", "series": [{"series": "On fluorides and fluorinated surfaces, a metal atom takes 1 NMe₂ in exchange for the surface's halide", "what_changes": "the surface", "here": "β-PbF₂(111)"}, {"series": "On the (111) face of a fluorite difluoride, a metal atom takes 1 NMe₂ in exchange for the surface's halide", "what_changes": "the compound", "here": "PbF₂"}, {"series": "On β-PbF₂(111), one Pb atom takes 1 of an anionic ligand in exchange for the surface's halide", "what_changes": "the ligand", "here": "NMe₂"}, {"series": "On β-PbF₂(111), one Pb atom takes one NMe₂ after another", "what_changes": "their number", "here": 1}], "method": {"slab": "The slab was cut from the crystal, at r²SCAN+rVV10's lattice, as a stoichiometric and nonpolar one whose ending the learned potential PET-MAD chose. Both its sides were relaxed in r²SCAN+rVV10 before its lowest atoms were held. For this record DFT relaxed all but the 18 held atoms of the slab's 81 (Pb₂₇F₅₄), in a periodic cell of 12.50 by 12.50 Å at 60° (1.35 nm²) that is 27.5 Å high.", "dft": "Plane-wave PAW DFT in our DFT code, with a cutoff of 570 eV (around which the plane waves fade out), the Γ point alone, Gaussian smearing of 0.02 eV and a dipole correction. Each gas is one molecule in a box, at the same cutoff. Structures were converged on r²SCAN+rVV10's own forces, to 0.03 eV/Å unless a doubt says otherwise, by our optimiser, in which a learned potential only chooses the next point. Each energy is then a single point with a search for lower electronic states, magnetic ones included. The values in HSE06-D3(BJ), rev-vdW-DF2, RPBE and ωB97M-V are such single points on r²SCAN+rVV10's structures, and not those methods' own minima or saddles. RPBE has no dispersion term, so can put a state that dispersion binds, as it does a large adsorbed molecule, far too high. VASP 6.6.1 repeated r²SCAN+rVV10's single points, with its own PAW datasets and a cutoff of 600 eV.", "search": "Each changed surface was searched with the potential PET-MAD-S 1.6, learned from r²SCAN without spin, with D3(BJ) added, in 144 to 528 relaxations from random starts, short hot dynamics, ligands placed anew and hops of anions. Only forms in which every ligand is whole and bonded to the reacting atom, and no other metal atom has moved by over 1.6 Å, were counted. Those counts include a deeper search, from new starts and with more moves of anions, for the surface without its Pb atom and 2 F. The vacancy was also searched without the limit on moves, which gained 0.1 eV at most. Molecules' shapes and spins were searched with the learned potential OrbMol-v2. DFT relaxed the lowest one or few of each, and its own lowest is given. A lower form may exist.", "crystal": "The bulk crystal is PbF₂ in the space group Fm-3m, relaxed in r²SCAN+rVV10, with a 6×6×6 mesh of k-points."}, "known_errors": ["This sort missed our check against the temperatures at which chlorosilanes and TiCl₄ begin to etch fluoride powders, which tests only an order. Over 17 cases, the energy of an atom's whole removal from one flat face in r²SCAN+rVV10 put 28 of 38 like pairs (74%) in the measured order, where the mark was 75% and chance gives 50%. Those cases rest on seven slabs, and no other ligand or sort of surface was tested.", "A search with twice the effort and another seed led DFT to a form of one of the changed surfaces over 0.1 eV lower in 11 of 46 repeated cases (by up to 1.33 eV). Those repeats were made without any deeper search. On halides, slabs with 1.5 to 2.1 times the atoms changed 12 cases' energies by 0.076 eV on average (2.1% of their mean size), and by at most 0.22. VASP, on the same structures and where it found the same total moments, changed 26 cases' energies by 0.035 eV on average (1.3% of their mean size), and by at most 0.18. A finer k-mesh changed 24 cases' energies by 0.007 eV on average (0.2% of their mean size), and by at most 0.08.", "With two or more ligands on the atom, one search alone can miss a far lower form. ", "Molecules and crystals passed our check of the changes between like cases, against measured or tabulated enthalpies, which include the vibrations that these energies lack. r²SCAN+rVV10's mean errors, with their shares of the enthalpies' mean size, were 0.17 eV (5%) for 19 sublimations of halides, 0.10 eV (9%) for 13 gaseous dimers and adducts, 0.31 eV (33%) for 9 gas reactions that each exchange two to four F for Cl (half of it from InF₃ alone) and 0.33 eV (35%) for 4 reactions that form gaseous acetylacetonates. In the first two groups its values mostly lie above the enthalpies. On r²SCAN+rVV10's structures the four shares were 4, 8, 50 and 52% in HSE06-D3(BJ); 11, 10, 39 and 46% in rev-vdW-DF2; 43, 42, 41 and 53% in RPBE; 4, 5, 35 and 24% in ωB97M-V.", "Energies are electronic ones, extrapolated to no smearing, with no zero-point, thermal or entropy terms and no spin–orbit coupling. They hold for this slab and coverage, and the slab's size wasn't varied for this case.", "These are differences between minima. No barrier was calculated, nor any decomposition of the ligands, and each gas is the one written molecule, though some would condense or form larger ones."], "doubts": ["Some of these results are doubtful; see the notes after them."], "values": [{"quantity": "energy to take up the last ligand from its acid", "definition": "[the starting surface] + HNMe₂ → [the surface with 1 NMe₂ on its Pb atom and 1 F fewer] + HF", "eV": {"r²SCAN+rVV10": 1.5, "HSE06-D3(BJ)": 1.51, "rev-vdW-DF2": 1.73, "RPBE": 2.34, "ωB97M-V": 1.57, "r²SCAN+rVV10 in VASP": 1.53}, "agreement": "The 4 methods with dispersion agree on the sign, and span 0.23 eV, or 15% of r²SCAN+rVV10's value. RPBE, without dispersion, has the same sign as r²SCAN+rVV10."}, {"quantity": "energy for the atom to leave with its ligands", "definition": "[the surface with 1 NMe₂ on its Pb atom and 1 F fewer] → [the surface without its Pb atom and 2 F] + PbF(NMe₂)", "eV": {"r²SCAN+rVV10": 2.04, "HSE06-D3(BJ)": 2.35, "rev-vdW-DF2": 2.23, "RPBE": 1.4, "ωB97M-V": 2.07, "r²SCAN+rVV10 in VASP": 2.11}, "agreement": "The 4 methods with dispersion agree on the sign, and span 0.31 eV, or 15% of r²SCAN+rVV10's value. RPBE, without dispersion, has the same sign as r²SCAN+rVV10."}, {"quantity": "energy for the atom to leave as its plain halide", "definition": "[the starting surface] → [the surface without its Pb atom and 2 F] + PbF₂", "eV": {"r²SCAN+rVV10": 2.88, "HSE06-D3(BJ)": 3.24, "rev-vdW-DF2": 3.33, "RPBE": 2.96, "ωB97M-V": 2.92, "r²SCAN+rVV10 in VASP": 3.0}, "agreement": "The 4 methods with dispersion agree on the sign, and span 0.45 eV, or 16% of r²SCAN+rVV10's value. RPBE, without dispersion, has the same sign as r²SCAN+rVV10."}, {"quantity": "energy of the whole removal from this site", "definition": "[the starting surface] + HNMe₂ → [the surface without its Pb atom and 2 F] + PbF(NMe₂) + HF", "eV": {"r²SCAN+rVV10": 3.53, "HSE06-D3(BJ)": 3.86, "rev-vdW-DF2": 3.96, "RPBE": 3.74, "ωB97M-V": 3.64, "r²SCAN+rVV10 in VASP": 3.64}, "agreement": "The 4 methods with dispersion agree on the sign, and span 0.43 eV, or 12% of r²SCAN+rVV10's value. RPBE, without dispersion, has the same sign as r²SCAN+rVV10."}, {"quantity": "energy of the whole removal from the bulk crystal", "definition": "[one Pb atom's share of the bulk crystal] + HNMe₂ → PbF(NMe₂) + HF", "eV": {"r²SCAN+rVV10": 3.27, "HSE06-D3(BJ)": 3.12, "rev-vdW-DF2": 2.93, "RPBE": 2.21, "ωB97M-V": 3.27}, "agreement": "The 4 methods with dispersion agree on the sign, and span 0.34 eV, or 10% of r²SCAN+rVV10's value. RPBE, without dispersion, has the same sign as r²SCAN+rVV10."}, {"quantity": "energy to take up the last ligand from another reagent", "definition": "[the starting surface] + Ga(NMe₂)₃ → [the surface with 1 NMe₂ on its Pb atom and 1 F fewer] + GaF(NMe₂)₂", "eV": {"r²SCAN+rVV10": 0.76, "HSE06-D3(BJ)": 0.83, "rev-vdW-DF2": 1.03, "RPBE": 1.43, "ωB97M-V": 0.88, "r²SCAN+rVV10 in VASP": 0.81}, "agreement": "The 4 methods with dispersion agree on the sign, and span 0.27 eV, or 36% of r²SCAN+rVV10's value. RPBE, without dispersion, has the same sign as r²SCAN+rVV10."}, {"quantity": "energy of the whole removal from this site by that reagent", "definition": "[the starting surface] + Ga(NMe₂)₃ → [the surface without its Pb atom and 2 F] + PbF(NMe₂) + GaF(NMe₂)₂", "eV": {"r²SCAN+rVV10": 2.8, "HSE06-D3(BJ)": 3.18, "rev-vdW-DF2": 3.27, "RPBE": 2.83, "ωB97M-V": 2.95, "r²SCAN+rVV10 in VASP": 2.92}, "agreement": "The 4 methods with dispersion agree on the sign, and span 0.47 eV, or 17% of r²SCAN+rVV10's value. RPBE, without dispersion, has the same sign as r²SCAN+rVV10."}], "states": {"about": "All of these are r²SCAN+rVV10's, unless a key names another method. An atom's number is its place in the cell, and a bonded neighbour is any atom within about 1.3 times the sum of the covalent radii. A slab's gap and edges are those of the whole thin slab at its k-points, surface states and underside included, so they aren't the material's own. Where a molecule has no bound empty level, its LUMO is a state of its box. The dipole is the whole cell's, and is positive where its positive end is on top. Numbers differ from state to state. Positions are those of the reacting atom, its ligands and their bonded neighbours, or of the atoms around a vacancy, with the vacuum along +z.", "each": [{"state": "the starting surface", "formula": "Pb₂₇F₅₄", "bonded_neighbours_Å": {"Pb26": "F46 2.46, F64 2.48, F66 2.49, F72 2.50, F51 2.57, F37 2.57, F59 2.57"}, "bonds_that_tie_it_to_the_surface_Å": {"Pb26": [2.46, 2.48, 2.49, 2.5, 2.57, 2.57, 2.57]}, "bader_charges_e": {"Pb26": 1.61}, "gap_eV": {"r²SCAN+rVV10": 4.77, "HSE06-D3(BJ)": 5.63}, "band_edges_from_the_vacuum_eV": {"r²SCAN+rVV10": {"highest_filled": -6.68, "lowest_empty": -1.91}, "HSE06-D3(BJ)": {"highest_filled": -7.22, "lowest_empty": -1.59}}, "dipole_e_Å": 0.02, "positions_Å": "Pb26 4.16 7.22 13.39; F37 2.08 8.42 12.50; F46 4.16 7.21 10.93; F51 6.25 8.42 12.49; F59 4.17 4.81 12.49; F64 4.16 9.62 14.04; F66 2.08 6.01 14.03; F72 6.25 6.01 14.04"}, {"state": "the surface with 1 NMe₂ on its Pb atom and 1 F fewer", "formula": "Pb₂₇C₂H₆NF₅₃", "other_starts_relaxed_by_dft_lie_higher_by_eV": [0.11, 0.11], "bonded_neighbours_Å": {"Pb26": "F51 2.30, F71 2.36, F64 2.41, N81 2.42"}, "bonds_that_tie_it_to_the_surface_Å": {"Pb26": [2.3, 2.36, 2.41]}, "ligands'_bonds_to_metal_atoms_Å": ["NMe₂: N81–Pb20 2.51, N81–Pb26 2.42"], "rise_from_its_starting_place_Å": 0.16, "bader_charges_e": {"Pb26": 1.45, "N81": -1.15, "sum over the ligands": -0.56}, "gap_eV": {"r²SCAN+rVV10": 3.11, "HSE06-D3(BJ)": 3.8}, "band_edges_from_the_vacuum_eV": {"r²SCAN+rVV10": {"highest_filled": -4.94, "lowest_empty": -1.83}, "HSE06-D3(BJ)": {"highest_filled": -5.42, "lowest_empty": -1.61}}, "dipole_e_Å": 0.25, "positions_Å": "Pb20 8.14 7.22 13.42; Pb26 4.52 7.28 13.55; F51 6.12 8.57 12.51; F64 4.18 9.60 14.10; F71 6.23 6.00 12.55; N81 6.32 7.25 15.16; C82 6.40 8.37 16.08; C83 6.23 6.04 15.94; H84 6.54 9.31 15.54; H85 7.26 8.27 16.77; H86 5.50 8.47 16.70; H87 5.37 6.05 16.64; H88 7.12 5.85 16.55; H89 6.09 5.16 15.30"}, {"state": "HNMe₂", "formula": "C₂H₇N", "bonded_neighbours_Å": {"H1": "N2 1.01"}, "bader_charges_e": {"H1": 0.34, "N2": -1.03}}, {"state": "HF", "formula": "HF", "bonded_neighbours_Å": {"H1": "F2 0.92"}, "bader_charges_e": {"H1": 0.72, "F2": -0.72}}, {"state": "the surface without its Pb atom and 2 F", "formula": "Pb₂₆F₅₂", "other_starts_relaxed_by_dft_lie_higher_by_eV": [0.0, 0.25, 0.3, 0.65], "bonded_neighbours_Å": {"F50": "Pb20 2.33, Pb26 2.54, Pb12 2.54", "F45": "Pb12 2.37, Pb16 2.39, Pb5 2.52", "F58": "Pb25 2.28, Pb16 2.54, Pb19 2.54", "F63": "Pb26 2.42, Pb24 2.44", "Pb12": "F45 2.37, F35 2.44, F46 2.49, F50 2.54, F53 2.55, F48 2.58", "Pb26": "F53 2.32, F63 2.42, F42 2.43, F28 2.47, F50 2.54", "Pb16": "F45 2.39, F47 2.47, F58 2.54, F33 2.54, F48 2.55, F57 2.61", "Pb19": "F60 2.29, F57 2.37, F69 2.42, F62 2.50, F67 2.51, F58 2.54"}, "gap_eV": {"r²SCAN+rVV10": 4.49, "HSE06-D3(BJ)": 5.12}, "dipole_e_Å": 0.52, "positions_Å": "Pb12 6.17 8.35 10.04; Pb16 4.12 4.87 10.03; Pb19 6.11 3.58 13.36; Pb26 6.07 10.81 13.14; F45 4.17 7.19 10.60; F50 6.45 8.37 12.56; F58 3.92 4.55 12.54; F63 3.94 10.31 12.09"}, {"state": "PbF(NMe₂)", "formula": "PbC₂H₆NF", "bonded_neighbours_Å": {"Pb1": "F2 2.07, N3 2.13"}, "bader_charges_e": {"Pb1": 1.15, "F2": -0.73, "N3": -1.18}, "homo_lumo_gap_eV": {"r²SCAN+rVV10": 2.81, "HSE06-D3(BJ)": 3.45}, "positions_Å": "Pb1 9.92 7.94 8.13; F2 9.30 7.68 6.17; N3 7.91 7.97 8.82; C4 7.59 8.14 10.22; C5 6.75 7.83 7.98; H6 8.49 8.25 10.82; H7 7.02 7.28 10.61; H8 6.97 9.04 10.39; H9 7.06 7.71 6.94; H10 6.15 6.96 8.27; H11 6.10 8.72 8.05"}, {"state": "PbF₂", "formula": "PbF₂", "bonded_neighbours_Å": {"Pb1": "F2 2.04, F3 2.04"}, "bader_charges_e": {"Pb1": 1.42, "F3": -0.71}}, {"state": "Ga(NMe₂)₃", "formula": "GaC₆H₁₈N₃", "bonded_neighbours_Å": {"Ga1": "N11 1.81, N20 1.81, N2 1.81"}, "bader_charges_e": {"Ga1": 1.65, "N20": -1.27}}, {"state": "GaF(NMe₂)₂", "formula": "GaC₄H₁₂N₂F", "bonded_neighbours_Å": {"Ga1": "F2 1.76, N3 1.79, N12 1.79"}, "bader_charges_e": {"Ga1": 1.75, "F2": -0.75, "N12": -1.28}}]}, "notes_on_the_results": {"doubts": ["With a first anionic ligand this site rebuilds locally, which in three cases gained only 0.1 to 0.2 eV in r²SCAN+rVV10. The other methods probably differ mostly over that, and not over the exchange. The vacancy rebuilds likewise.", "Against the bulk crystal the vacancy costs 0.27 eV in r²SCAN+rVV10 but 0.74 in HSE06-D3(BJ), so its form may be peculiar to the former."]}, "run_times": ["r²SCAN+rVV10 relaxation in our DFT code, with the learned potential PET-MAD choosing the steps, 14 runs (78 to 89 atoms): 27 to 217 s each on 16 vCPUs (AMD EPYC, Intel Xeon).", "r²SCAN+rVV10 single point in our DFT code, with a search for lower electronic states, 14 runs (78 to 89 atoms): 44 to 162 s each on 16 vCPUs (AMD EPYC, AMD EPYC 9755, Intel Xeon, Intel Xeon 6975P-C).", "search for low forms with the learned potential PET-MAD and D3(BJ), 5 runs (78 to 89 atoms): 832 to 4,477 s each on 16 vCPUs (AMD EPYC, Intel Xeon).", "search for low forms with the learned potential PET-MAD and D3(BJ) (81 atoms): 1,565 s on 32 vCPUs (AMD EPYC).", "rev-vdW-DF2 single point in our DFT code, with a search for lower electronic states, 4 runs (78 to 89 atoms): 28 to 126 s each on 16 vCPUs (AMD EPYC, AMD EPYC 9755, Intel Xeon).", "RPBE single point in our DFT code, with a search for lower electronic states, 4 runs (78 to 89 atoms): 20 to 105 s each on 16 vCPUs (AMD EPYC, AMD EPYC 9755, Intel Xeon).", "HSE06-D3(BJ) single point in our DFT code, with a search for lower electronic states (81 atoms): 15 s on one H200.", "ωB97M-V single point in our DFT code, with a search for lower electronic states (81 atoms): 24 s on one H200.", "HSE06-D3(BJ) single point in our DFT code, with a search for lower electronic states (89 atoms): 18 s on one H100.", "ωB97M-V single point in our DFT code, with a search for lower electronic states (89 atoms): 40 s on one H100.", "search for a molecule's low forms with the learned potential OrbMol-v2, 6 runs (2 to 28 atoms): 13 to 105 s each on 8 vCPUs (AMD EPYC, Intel Xeon).", "r²SCAN+rVV10 relaxation of a molecule in our DFT code, with the learned potential OrbMol-v2 choosing the steps, 6 runs (2 to 28 atoms): 12 to 39 s each on 16 vCPUs (AMD EPYC).", "r²SCAN+rVV10 single point of a molecule in our DFT code, with a search for lower electronic states, 4 runs (2 to 11 atoms): 32 to 138 s each on 8 vCPUs (AMD EPYC, Intel Xeon).", "rev-vdW-DF2 single point of a molecule in our DFT code, with a search for lower electronic states, 4 runs (2 to 11 atoms): 18 to 67 s each on 8 vCPUs (AMD EPYC, Intel Xeon).", "RPBE single point of a molecule in our DFT code, with a search for lower electronic states, 4 runs (2 to 11 atoms): 9 to 42 s each on 8 vCPUs (AMD EPYC, Intel Xeon).", "HSE06-D3(BJ) single point of a molecule in our DFT code, with a search for lower electronic states, 3 runs (2 to 10 atoms): 19 to 29 s each on 8 vCPUs (AMD EPYC).", "ωB97M-V single point of a molecule in our DFT code, with a search for lower electronic states, 3 runs (2 to 10 atoms): 59 to 83 s each on 8 vCPUs (AMD EPYC).", "HSE06-D3(BJ) single point in our DFT code, with a search for lower electronic states, 2 runs (78 atoms): 215 to 240 s each on 16 vCPUs (AMD EPYC, Intel Xeon).", "ωB97M-V single point in our DFT code, with a search for lower electronic states, 2 runs (78 atoms): 527 to 696 s each on 16 vCPUs (AMD EPYC).", "HSE06-D3(BJ) single point of a molecule in our DFT code, with a search for lower electronic states (11 atoms): 12 s on one H100.", "ωB97M-V single point of a molecule in our DFT code, with a search for lower electronic states (11 atoms): 19 s on one H100.", "r²SCAN+rVV10 single point of a molecule in our DFT code, with a search for lower electronic states, 2 runs (20 to 28 atoms): 36 to 44 s each on 16 vCPUs (AMD EPYC).", "rev-vdW-DF2 single point of a molecule in our DFT code, with a search for lower electronic states, 2 runs (20 to 28 atoms): 24 s each on 16 vCPUs (AMD EPYC).", "RPBE single point of a molecule in our DFT code, with a search for lower electronic states, 2 runs (20 to 28 atoms): 15 to 16 s each on 16 vCPUs (AMD EPYC).", "HSE06-D3(BJ) single point of a molecule in our DFT code, with a search for lower electronic states, 2 runs (20 to 28 atoms): 13 to 15 s each on one H200.", "ωB97M-V single point of a molecule in our DFT code, with a search for lower electronic states, 2 runs (20 to 28 atoms): 17 to 29 s each on one H200.", "r²SCAN+rVV10 single point of the bulk crystal in our DFT code, with a search for lower electronic states (3 atoms): 4 s on 16 vCPUs (AMD EPYC).", "rev-vdW-DF2 single point of the bulk crystal in our DFT code, with a search for lower electronic states (3 atoms): 3 s on 16 vCPUs (AMD EPYC).", "RPBE single point of the bulk crystal in our DFT code, with a search for lower electronic states (3 atoms): 3 s on 16 vCPUs (AMD EPYC).", "HSE06-D3(BJ) single point of the bulk crystal in our DFT code, with a search for lower electronic states (3 atoms): 36 s on 16 vCPUs (AMD EPYC).", "ωB97M-V single point of the bulk crystal in our DFT code, with a search for lower electronic states (3 atoms): 15 s on one H200."]}